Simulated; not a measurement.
{"formula": "UOS", "space_group": "P4/nmm", "property": "optical response and colour of a metal", "method": {"name": "r²SCAN", "program": "dft", "known_error": "In our tests on 21 metals, its reflectance near 633 nm missed the measured one by 4 percentage points in the median, but by 19 to 28 in copper, TiN and AuAl₂, and in an earlier test by 38 in VN."}, "notes": ["The spectrum is that of independent particles, without local fields or spin–orbit coupling. The free electrons' damping isn't calculated, but taken as 0.1 eV. The transitions between bands are smeared by 0.1 eV, and their lifetimes, which would smooth peaks and dips, are left out.", "A reflectance is a flat surface's at normal incidence, and the colour is that of its mirror reflection in daylight. They and ε are means over polarisations. The film is free-standing and has that mean ε, and the sunlight is AM1.5G. The sphere is far smaller than the wavelength, and a value for a range is a mean over photon energy.", "These are the figures of the magnetic order that is given, and can change much with that order. The plasma energy and colour can be far off if the moments are false. Correlation, which makes the electrons of a narrow f band heavier, is left out, so the real plasma energies are probably lower. r²SCAN misplaces the f levels of uranium, so the transitions from or to them are unreliable.", "The remaining notes are on the crystal's structure and ground state.", "A partly filled 5f shell has several states in r²SCAN, and a calculation can end in one that is up to 0.1 eV per atom above the lowest, with another gap and another ranking of the magnetic orders.", "The ground state's moments on uranium are the spins alone, without the orbital moments that spin–orbit coupling brings. The real moments on uranium, and their order, may be quite different, or they may vanish.", "r²SCAN puts the filled 5f levels of uranium too high and the empty ones too low, which can close a gap, and then makes its magnetic order unreliable.", "Without a U, r²SCAN can turn an insulating oxide or halide with moments into a metal.", "r²SCAN can give a metal moments that are too large, or that the real one lacks, and can choose the wrong order."], "caution": "Some of these results are doubtful; see the notes after them.", "structure": {"origin_choice": 2, "cell": {"a": 3.842, "c": 6.761}, "sites": [["U", "2c", 0.25, 0.25, 0.1996], ["O", "2a", 0.75, 0.25, 0], ["S", "2c", 0.25, 0.25, 0.6381]], "relaxed_in": "r²SCAN", "starting_structure": "a measured one from the Crystallography Open Database"}, "values": {"unscreened_plasma_energy_of_free_electrons_eV": null, "polarisation_of_plasmon_and_onset": "none, as they are those of the mean ε", "lowest_plasmon_eV": null, "interband_onset_eV": null, "reflectance_percent": {"450 nm": 29, "550 nm": 28, "633 nm": 27, "650 nm": 27}, "permittivity_at_633_nm": {"ε1": 8.5, "ε2": 3.5}, "interband_ε2": {"0.5 eV": 5.4, "0.75 eV": 5.2, "1 eV": 3.9, "1.25 eV": 2.5, "1.5 eV": 3.2, "2 eV": 3.5, "3 eV": 5.5, "5 eV": 4.5}, "colour_CIELAB": {"L*": 60, "a*": -1, "b*": -2, "C*": 2}, "sunlight_absorbed_by_an_opaque_piece_percent": 72, "daylight_through_a_10_nm_film_percent": 60, "width_of_hyperbolic_range_eV": null, "absorption_of_a_small_sphere_in_water_um2_per_um3": {"400 to 700 nm": 7.0, "700 to 1350 nm": 2.9}, "mean_interband_ε2_from_800_to_2500_nm": 3.9}, "ground_state": {"method": "r²SCAN", "program": "dft", "energy_above_hull_meV_per_atom": 0, "magnetic_order": "ferromagnetic", "kind_of_order_is_decided_in_this_method": false}, "notes_on_the_results": {"notes": ["In this method it is a semimetal, whose few free carriers depend on how the Fermi level is smeared. Their plasma energy comes out about 0.3 eV (0.4 across c and 0.1 along c), which is too rough to count as a value, and the plasmon gets none either.", "Up to 8 eV, the mean ε₂ of the transitions between bands has a local peak of 7.1 at 3.6 eV. It is already over 1 at 0.3 eV, the lowest energy that is looked at, so no onset is given.", "At 633 nm, depending on the polarisation, it reflects 27% across c and 24% along c, a contrast of 4 points by the unrounded values.", "The absorption of a small sphere of it in water has no strong, clear peak between 0.5 and 5 eV, but rises to 30 μm² per μm³ by 5 eV. The sphere's plasmon needs ε₁ near −3.5 and a small ε₂.", "From 7.78 eV to 8 eV, the highest that is looked at, ε₁ is negative for one polarisation and positive for another. But to count as hyperbolic it has to be larger in size than ε₂ in both, and no such range is 0.05 eV wide. Within that stretch it comes nearest at 7.96 eV, where ε is 2.7 + 8.5i across c and −0.96 + 8.2i along c.", "The order of its spins splits polarisations that the structure makes alike, so its contrast between polarisations and any hyperbolic range may owe something to that order, and aren't given as values.", "The remaining notes are on the crystal's structure and ground state.", "The magnetic order is undecided, since the lowest states are too close to rank with confidence.", "The gap depends on the order: in r²SCAN and on the same k-points, another state, with opposed spins and no net moment, has a gap of 0.27 eV. Relaxing the crystal in its magnetic order failed or led to another order, so its structure is not its own minimum.", "Spin–orbit coupling takes the ground state's density of states at the Fermi level from 0.03 to 0.49 per eV per atom."]}, "run_times": {"this_property": ["r²SCAN single point with independent-particle optics, with its SCF unconverged, 2 runs (6 atoms, 810 k-points, 55 empty bands, spin-polarised): 3.6 to 5.8 min each on 16 vCPUs (AMD EPYC).", "r²SCAN single point with independent-particle optics (6 atoms, 810 k-points, 55 empty bands, spin-polarised): 25 min on 32 vCPUs (AMD EPYC).", "Together these used 16 vCPU-hours."]}}